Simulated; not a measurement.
{"material": "amorphous Sc₀.₈Y₀.₂O₁.₅ on monolayer MoS₂", "family": "amorphous insulators on monolayer channels", "design": {"channel": "MoS2", "host": "Sc", "guest": "Y", "share": 0.2, "nitrogen": 0}, "what": "one periodic stack of amorphous Sc₀.₈Y₀.₂O₁.₅ and monolayer MoS₂, with two interfaces", "formula": "Mo12Sc37Y9H8O73S24", "method": "A stack is periodic, with one perfect trigonal prismatic sheet of 12 formula units between the two faces of a film of the insulator. The film was melted and quenched alone by the learned potential PET-MAD, with every mass set to 25 u, and four hydrogens on each face, which extra anions balance (two H₂O in an oxide). Restraints kept it within 21 Å, the anions apart, and each hydrogen on an anion near its face. That potential, with D3's dispersion, laid the sheet on the film and set the stack's height. Then r²SCAN+rVV10 relaxed its atoms for up to about eight steps at Γ, and r²SCAN at one other k-point lined up the sheet and the film's middle by the potentials at their atoms. The insulator's edges are medians over 5 cells of the glass alone, which PET-MAD quenched and r²SCAN relaxed. They are from PBE0 with 1/ε∞ of exact exchange, in one snapshot of PET-MAD's zero-point and 300 K vibrations. The sheet is cut from the 2H crystal, as r²SCAN+rVV10 relaxes that. Its edges are the free sheet's in HSE06, each moved as spin–orbit coupling moves r²SCAN's. The code is our DFT code, but for the crystal, the spin–orbit shifts and the glass's ε∞, which are VASP's. VASP is version 6.6.1, in our patched build r9 for the channel, and our patched build r10 for the permittivity. Stacks and cells of the glass are tested by their structures, with limits of our own, and those that fail are left out of the means. A stack fails if its film flew apart in the melt, if its film is polarised, if it holds a molecule of N₂, or if it partly crystallised. A cell of the glass fails for either of the last two reasons, and also counts as partly crystallised if neighbouring cations' bond-order vectors q₆ overlap by over 0.5 on average. One with a bond between two anions is also run in r²SCAN on 2×2×2 k-points, and fails unless it has a gap of at least 0.5 eV there. Any that fail several tests are counted under only one. The method's own check against measurements was made without these tests. A film counts as polarised if its ions' formal charges, such as −2 for O, add up to a dipole of over 15 e Å, or if its potential varies by over 1 eV with depth. That potential is r²SCAN's at the atoms, less the bulk glass's, averaged over each of six layers 3 Å deep, and without the part that the two surfaces share in the median of this design's films. PET-MAD gives forces in two ways, as the gradient of its energy and by a quicker direct prediction, which needn't agree with it. The glass alone was quenched with the gradient. The stacks, and the glasses in the method's own check against measurements, were quenched with the direct forces.", "check_against_measurements": {"summary": "This method failed its check, against 20 barriers for holes by photoemission on MoS₂ and WS₂ of one or more layers. A change of insulator was 1.31 eV off (root mean square), where 0.5 was allowed and predicting no change gives 1.28. The values were 1.0 eV off, and the worst, one each of TiO₂ and ZnO, 2.5 eV. Three changes of channel on silica were 0.95 eV off, against 0.57. Six conduction edges by internal photoemission were from 0.4 eV too low to 1.4 eV too high. These figures are from before hydrogen was tethered to the anions in the melt. The channel's gap, which the barrier for electrons subtracts, is unchecked, as are the density, the permittivity and the bonds.", "properties": {}}, "caveats": ["A stack has a gap if r²SCAN gives it over 0.3 eV at its one k-point. The others are averaged in, and the mean is unsound if they are the majority.", "By our own rule, a cell is partly crystallised if its cations' strongest Bragg peak is over half a perfect crystal's. Glassy ones have 0.15 to 0.4 of it, and some lie between.", "The hybrid's gaps of these glasses can miss those of real films by about 2 eV either way. Silica's is 9.9 eV against a measured 8.9 (Afanas'ev and Stesmans, 2000).", "The quick quench leaves defects in some films, such as molecules of water, or silicon with under four anions."], "caution": "Some of these results are doubtful; see the notes after them.", "this_stack": {"electron_barrier_ev": 2.838, "hole_barrier_ev": 0.973, "r2scan_gap_at_one_k_point_ev": 2.001}, "mean_of_all_stacks": {"electron_barrier_ev": 3.258, "hole_barrier_ev": 0.554, "percent_with_a_gap": 100.0}, "stacks_in_the_mean": "14 of 16", "partly_crystallised": false, "strongest_bragg_peak_of_the_cations": 0.278, "closest_pair_across_without_hydrogen": {"atoms": "S–O", "angstrom": 2.84}, "hydrogens_on_no_anion": 0, "oxygens_with_two_or_more_hydrogens": 0, "quench_ps": 14.1, "structure_from_learned_potential": {"lattice_angstrom": [[11.0, 0.0, 0.0], [-5.5, 9.526, 0.0], [0.0, 0.0, 23.007]], "sites_fractional": [["Mo", 0.187, 0.6715, 0.064], ["S", 0.8538, 0.3384, 0.9962], ["S", 0.8505, 0.3371, 0.1307], ["Mo", 0.3544, 0.0044, 0.0615], ["S", 0.02, 0.6701, 0.9958], ["S", 0.0185, 0.6722, 0.1311], ["Mo", 0.1867, 0.1721, 0.0622], ["S", 0.8518, 0.8379, 0.9944], ["S", 0.8531, 0.8392, 0.1296], ["Mo", 0.3552, 0.5052, 0.0644], ["S", 0.0199, 0.1734, 0.9953], ["S", 0.0198, 0.1701, 0.1308], ["Mo", 0.5196, 0.8379, 0.0631], ["S", 0.19, 0.5054, 0.9983], ["S", 0.1888, 0.5059, 0.1315], ["Mo", 0.5191, 0.3371, 0.0627], ["S", 0.1851, 0.0043, 0.9946], ["S", 0.1888, 0.0051, 0.128], ["Mo", 0.6858, 0.6715, 0.0628], ["S", 0.3534, 0.3399, 0.9954], ["S", 0.3525, 0.3362, 0.1306], ["Mo", 0.8527, 0.0053, 0.0626], ["S", 0.5187, 0.6709, 0.9956], ["S", 0.5218, 0.6734, 0.1313], ["Mo", 0.6853, 0.171, 0.0629], ["S", 0.3525, 0.8351, 0.9951], ["S", 0.354, 0.8398, 0.1305], ["Mo", 0.8527, 0.5044, 0.0632], ["S", 0.521, 0.1722, 0.9944], ["S", 0.5185, 0.1705, 0.1302], ["Mo", 0.0189, 0.8375, 0.0623], ["S", 0.6866, 0.5045, 0.9954], ["S", 0.6853, 0.5042, 0.1301], ["Mo", 0.0204, 0.3383, 0.0641], ["S", 0.6857, 0.0052, 0.9957], ["S", 0.686, 0.0052, 0.1303], ["O", 0.3646, 0.6571, 0.5148], ["O", 0.0499, 0.719, 0.3099], ["Sc", 0.905, 0.5769, 0.5057], ["O", 0.4046, 0.2527, 0.5118], ["O", 0.8316, 0.8541, 0.451], ["Sc", 0.4464, 0.9092, 0.3638], ["O", 0.5882, 0.9454, 0.6141], ["Sc", 0.3772, 0.0862, 0.4604], ["Sc", 0.7427, 0.9536, 0.4049], ["O", 0.1387, 0.113, 0.774], ["O", 0.2417, 0.9728, 0.5565], ["Sc", 0.7291, 0.6549, 0.4139], ["Y", 0.8629, 0.209, 0.3041], ["O", 0.2121, 0.39, 0.4086], ["Sc", 0.4255, 0.0109, 0.5975], ["O", 0.5153, 0.3673, 0.2567], ["Sc", 0.1844, 0.9335, 0.3081], ["O", 0.5227, 0.4727, 0.6272], ["O", 0.8666, 0.2571, 0.5906], ["O", 0.5288, 0.831, 0.4311], ["O", 0.8031, 0.4905, 0.8], ["O", 0.7736, 0.4885, 0.5914], ["Y", 0.866, 0.5324, 0.2768], ["Y", 0.5465, 0.489, 0.5278], ["O", 0.523, 0.3139, 0.7377], ["O", 0.5181, 0.5607, 0.4409], ["Y", 0.0509, 0.9015, 0.4463], ["Sc", 0.9242, 0.4631, 0.6307], ["Sc", 0.6135, 0.4822, 0.7841], ["O", 0.2449, 0.8924, 0.4073], ["O", 0.6524, 0.02, 0.3459], ["O", 0.2928, 0.3783, 0.5622], ["O", 0.0213, 0.9554, 0.3523], ["O", 0.7117, 0.2942, 0.2995], ["O", 0.3165, 0.8452, 0.6552], ["Sc", 0.172, 0.5358, 0.5406], ["O", 0.1272, 0.432, 0.6385], ["O", 0.0784, 0.7298, 0.8028], ["O", 0.0731, 0.8728, 0.708], ["O", 0.5074, 0.1626, 0.3933], ["O", 0.0784, 0.4975, 0.8913], ["O", 0.7015, 0.5178, 0.3483], ["Sc", 0.1, 0.6621, 0.3866], ["O", 0.8199, 0.0036, 0.2578], ["O", 0.0633, 0.094, 0.5411], ["Sc", 0.8738, 0.8574, 0.2858], ["O", 0.3923, 0.1594, 0.6437], ["O", 0.3983, 0.7982, 0.7706], ["Y", 0.6625, 0.7065, 0.6492], ["O", 0.2865, 0.1498, 0.3132], ["O", 0.7751, 0.6669, 0.2484], ["O", 0.927, 0.1681, 0.6831], ["Sc", 0.5461, 0.8476, 0.5214], ["O", 0.6088, 0.9441, 0.8552], ["Sc", 0.0775, 0.3419, 0.7278], ["O", 0.7072, 0.7711, 0.3453], ["O", 0.0919, 0.5613, 0.4649], ["O", 0.5324, 0.6053, 0.8125], ["Sc", 0.2637, 0.1605, 0.5816], ["O", 0.9513, 0.776, 0.5305], ["Sc", 0.8502, 0.8965, 0.5395], ["Sc", 0.6053, 0.3437, 0.6479], ["Y", 0.0669, 0.8047, 0.6122], ["Sc", 0.2039, 0.7653, 0.7291], ["O", 0.0078, 0.626, 0.6874], ["O", 0.901, 0.8517, 0.7966], ["O", 0.175, 0.1971, 0.6541], ["Y", 0.9591, 0.9938, 0.7101], ["Y", 0.7149, 0.3557, 0.3975], ["Sc", 0.0118, 0.5187, 0.8179], ["Sc", 0.7347, 0.1404, 0.6578], ["O", 0.6061, 0.0717, 0.7344], ["O", 0.3131, 0.0026, 0.7599], ["O", 0.3961, 0.5385, 0.2865], ["O", 0.4951, 0.0156, 0.511], ["O", 0.7719, 0.3342, 0.6888], ["O", 0.7491, 0.0087, 0.5063], ["O", 0.9226, 0.155, 0.3917], ["Sc", 0.59, 0.5723, 0.2924], ["O", 0.7006, 0.8753, 0.7191], ["O", 0.0639, 0.9396, 0.2391], ["O", 0.2887, 0.6736, 0.3604], ["O", 0.441, 0.6509, 0.6815], ["O", 0.165, 0.5488, 0.7589], ["Sc", 0.329, 0.4451, 0.6466], ["Sc", 0.4858, 0.1866, 0.3023], ["O", 0.0706, 0.3323, 0.5126], ["Sc", 0.1405, 0.1738, 0.3549], ["Sc", 0.2166, 0.2805, 0.4818], ["O", 0.6137, 0.192, 0.6003], ["O", 0.0937, 0.276, 0.2966], ["O", 0.7142, 0.611, 0.7211], ["Sc", 0.7143, 0.1686, 0.5281], ["O", 0.5894, 0.1998, 0.8413], ["O", 0.8152, 0.3181, 0.4713], ["O", 0.8859, 0.8706, 0.6276], ["Sc", 0.4603, 0.994, 0.8105], ["Sc", 0.504, 0.8648, 0.6931], ["O", 0.9536, 0.4388, 0.3627], ["O", 0.0214, 0.455, 0.2517], ["O", 0.7071, 0.4943, 0.4717], ["Sc", 0.9114, 0.6871, 0.7481], ["Sc", 0.038, 0.2356, 0.5953], ["O", 0.2897, 0.3947, 0.734], ["Sc", 0.3667, 0.5916, 0.7655], ["Sc", 0.9993, 0.3505, 0.4328], ["Sc", 0.3102, 0.18, 0.7218], ["O", 0.0546, 0.6116, 0.5723], ["Sc", 0.379, 0.6184, 0.4276], ["Sc", 0.2084, 0.4828, 0.3061], ["O", 0.939, 0.676, 0.4242], ["O", 0.3867, 0.9759, 0.2936], ["O", 0.9245, 0.3165, 0.7863], ["Sc", 0.1386, 0.9455, 0.8085], ["Sc", 0.7291, 0.2765, 0.7725], ["O", 0.2094, 0.1266, 0.4341], ["O", 0.2973, 0.9669, 0.8682], ["O", 0.6457, 0.7333, 0.5538], ["Y", 0.6929, 0.8248, 0.8093], ["H", 0.0404, 0.4447, 0.2117], ["H", 0.7189, 0.9556, 0.2629], ["H", 0.1001, 0.0349, 0.2263], ["H", 0.4226, 0.3464, 0.2447], ["H", 0.5919, 0.2158, 0.8825], ["H", 0.2828, 0.928, 0.9067], ["H", 0.6392, 0.9859, 0.8932], ["H", 0.0669, 0.409, 0.9036]]}, "structure_after_r2scan": {"lattice_angstrom": [[11.0, 0.0, 0.0], [-5.5, 9.526, 0.0], [0.0, 0.0, 23.007]], "sites_fractional": [["Mo", 0.2036, 0.6499, 0.0638], ["S", 0.8704, 0.316, 0.9956], ["S", 0.8683, 0.3142, 0.1305], ["Mo", 0.371, 0.9828, 0.0626], ["S", 0.0378, 0.6513, 0.9959], ["S", 0.0364, 0.6508, 0.1318], ["Mo", 0.2043, 0.1503, 0.0635], ["S", 0.8707, 0.8166, 0.9952], ["S", 0.8701, 0.8176, 0.131], ["Mo", 0.372, 0.4833, 0.0646], ["S", 0.0379, 0.1506, 0.9954], ["S", 0.037, 0.1495, 0.1315], ["Mo", 0.5368, 0.8155, 0.0631], ["S", 0.2068, 0.4839, 0.997], ["S", 0.2048, 0.4834, 0.132], ["Mo", 0.5375, 0.3162, 0.0635], ["S", 0.2023, 0.9831, 0.9961], ["S", 0.2066, 0.9836, 0.1307], ["Mo", 0.7045, 0.6503, 0.0635], ["S", 0.3711, 0.3174, 0.9958], ["S", 0.3708, 0.3155, 0.1317], ["Mo", 0.8707, 0.9834, 0.0631], ["S", 0.5372, 0.6487, 0.9956], ["S", 0.5392, 0.6509, 0.1321], ["Mo", 0.7027, 0.1488, 0.063], ["S", 0.3695, 0.8145, 0.9951], ["S", 0.3711, 0.817, 0.1313], ["Mo", 0.8709, 0.4835, 0.0631], ["S", 0.5372, 0.1502, 0.9949], ["S", 0.5365, 0.1488, 0.1313], ["Mo", 0.0368, 0.8171, 0.0639], ["S", 0.7042, 0.4833, 0.9954], ["S", 0.7047, 0.483, 0.1314], ["Mo", 0.0378, 0.3166, 0.0636], ["S", 0.7036, 0.9824, 0.9953], ["S", 0.7027, 0.9823, 0.1307], ["O", 0.378, 0.646, 0.5199], ["O", 0.0402, 0.7257, 0.3098], ["Sc", 0.8709, 0.5723, 0.5135], ["O", 0.3836, 0.2601, 0.5111], ["O", 0.8247, 0.8581, 0.4489], ["Sc", 0.4342, 0.9014, 0.3595], ["O", 0.586, 0.9568, 0.6133], ["Sc", 0.3705, 0.0967, 0.4602], ["Sc", 0.7323, 0.9619, 0.4066], ["O", 0.1339, 0.1177, 0.7747], ["O", 0.2377, 0.9803, 0.5601], ["Sc", 0.7089, 0.66, 0.4133], ["Y", 0.8561, 0.2185, 0.3062], ["O", 0.2009, 0.3718, 0.4114], ["Sc", 0.4249, 0.0229, 0.5986], ["O", 0.5151, 0.3767, 0.2589], ["Sc", 0.1805, 0.9416, 0.3073], ["O", 0.5145, 0.4797, 0.623], ["O", 0.8622, 0.2603, 0.5916], ["O", 0.5094, 0.8339, 0.4314], ["O", 0.8011, 0.4978, 0.8001], ["O", 0.7815, 0.506, 0.5967], ["Y", 0.8545, 0.5396, 0.2771], ["Y", 0.5073, 0.5079, 0.5233], ["O", 0.5231, 0.3209, 0.7385], ["O", 0.5019, 0.5696, 0.431], ["Y", 0.0388, 0.8885, 0.4415], ["Sc", 0.9313, 0.4688, 0.6323], ["Sc", 0.6129, 0.4906, 0.7838], ["O", 0.2403, 0.892, 0.4022], ["O", 0.6424, 0.0232, 0.3453], ["O", 0.2681, 0.3769, 0.5658], ["O", 0.0142, 0.9594, 0.3509], ["O", 0.7085, 0.3052, 0.3026], ["O", 0.3169, 0.8525, 0.6554], ["Sc", 0.1745, 0.5365, 0.5386], ["O", 0.1201, 0.4362, 0.6443], ["O", 0.0744, 0.7338, 0.8025], ["O", 0.0727, 0.8775, 0.7074], ["O", 0.5073, 0.1894, 0.3969], ["O", 0.0595, 0.4942, 0.8972], ["O", 0.6989, 0.5316, 0.348], ["Sc", 0.0948, 0.6602, 0.3837], ["O", 0.8152, 0.0137, 0.2605], ["O", 0.0525, 0.098, 0.5448], ["Sc", 0.8691, 0.8664, 0.2856], ["O", 0.3925, 0.1716, 0.6446], ["O", 0.3982, 0.8053, 0.7701], ["Y", 0.6613, 0.71, 0.6474], ["O", 0.2807, 0.1583, 0.3147], ["O", 0.7676, 0.6742, 0.2468], ["O", 0.9222, 0.1733, 0.6852], ["Sc", 0.54, 0.8561, 0.5211], ["O", 0.608, 0.9536, 0.8546], ["Sc", 0.0746, 0.3428, 0.7318], ["O", 0.6974, 0.7789, 0.3427], ["O", 0.1471, 0.5733, 0.4546], ["O", 0.5366, 0.618, 0.8113], ["Sc", 0.2585, 0.1665, 0.5846], ["O", 0.9467, 0.7837, 0.5295], ["Sc", 0.8489, 0.9039, 0.5382], ["Sc", 0.6071, 0.3591, 0.6472], ["Y", 0.0627, 0.8058, 0.6108], ["Sc", 0.2036, 0.7731, 0.7289], ["O", 0.0134, 0.6332, 0.6869], ["O", 0.8977, 0.8542, 0.7944], ["O", 0.1685, 0.1994, 0.6574], ["Y", 0.9574, 0.998, 0.7082], ["Y", 0.7187, 0.3784, 0.4003], ["Sc", 0.0077, 0.5243, 0.8204], ["Sc", 0.7314, 0.1476, 0.6583], ["O", 0.6025, 0.0778, 0.7344], ["O", 0.3092, 0.0078, 0.7597], ["O", 0.3902, 0.5435, 0.271], ["O", 0.4905, 0.0273, 0.5118], ["O", 0.7718, 0.3426, 0.689], ["O", 0.7401, 0.016, 0.5022], ["O", 0.9104, 0.1617, 0.3928], ["Sc", 0.5836, 0.585, 0.2907], ["O", 0.6989, 0.8799, 0.7168], ["O", 0.0602, 0.9515, 0.2371], ["O", 0.2856, 0.6745, 0.3507], ["O", 0.4384, 0.6558, 0.6821], ["O", 0.1633, 0.551, 0.7637], ["Sc", 0.3243, 0.452, 0.6493], ["Sc", 0.4831, 0.1986, 0.3068], ["O", 0.0551, 0.3332, 0.5134], ["Sc", 0.1355, 0.1824, 0.3561], ["Sc", 0.1923, 0.2627, 0.4846], ["O", 0.6134, 0.2059, 0.5994], ["O", 0.0884, 0.2873, 0.2973], ["O", 0.7126, 0.609, 0.7174], ["Sc", 0.714, 0.1821, 0.5278], ["O", 0.585, 0.2061, 0.8408], ["O", 0.822, 0.3505, 0.4764], ["O", 0.8838, 0.8723, 0.627], ["Sc", 0.4577, 1.0, 0.8094], ["Sc", 0.5023, 0.8692, 0.6918], ["O", 0.9509, 0.4448, 0.3627], ["O", 0.014, 0.4672, 0.2478], ["O", 0.6815, 0.5067, 0.4761], ["Sc", 0.9095, 0.6903, 0.7467], ["Sc", 0.0352, 0.2431, 0.5982], ["O", 0.2909, 0.4007, 0.736], ["Sc", 0.3657, 0.5986, 0.7669], ["Sc", 0.0019, 0.3584, 0.4323], ["Sc", 0.3093, 0.1864, 0.723], ["O", 0.0495, 0.6085, 0.5665], ["Sc", 0.3536, 0.6194, 0.4265], ["Sc", 0.2054, 0.4945, 0.293], ["O", 0.9312, 0.6571, 0.4277], ["O", 0.3834, 0.9883, 0.2933], ["O", 0.9202, 0.3225, 0.7886], ["Sc", 0.1326, 0.9486, 0.8079], ["Sc", 0.7258, 0.2839, 0.7722], ["O", 0.192, 0.1135, 0.4358], ["O", 0.2923, 0.9685, 0.8674], ["O", 0.6452, 0.7463, 0.5527], ["Y", 0.694, 0.8368, 0.8074], ["H", 0.0193, 0.4485, 0.2073], ["H", 0.7166, 0.9667, 0.2718], ["H", 0.0978, 0.05, 0.2285], ["H", 0.4227, 0.3578, 0.247], ["H", 0.5914, 0.2208, 0.8822], ["H", 0.275, 0.9242, 0.9049], ["H", 0.6498, 0.0108, 0.8885], ["H", 0.0473, 0.402, 0.9029]]}, "definitions": "The barrier for holes is the channel's valence edge less the insulator's, and that for electrons is the insulator's conduction edge less the channel's. By our own rule, the glass's valence edge passes over one filled level for every 20 anions, which in oxides usually puts it 0.2 to 0.7 eV under the highest, and with nitrogen can put it further. Its conduction edge passes over up to as many empty levels that are spread over fewer than ten atoms.", "notes_on_the_results": {"caveats": ["The barriers rest on the dipoles of the film's faces, which the potential and the assumed amount of hydrogen set, and the standard errors leave that out. The potential feels no long-range field, and nothing keeps a film unpolarised. So a stack's barriers are for the film's middle, between faces whose own can differ by up to 1 eV in the stacks that count. An insulator that is grown on a sheet may meet it quite differently, and its screening of the sheet's gap isn't included."]}, "run_times": ["r²SCAN and HSE06 on the channel in our DFT code, 2 runs (3 to 12 atoms): 8 to 30 s each on 16 vCPUs (AMD EPYC, Intel Xeon).", "melt and quench of the film with PET-MAD, 16 runs (127 atoms): 1,062 to 2,477 s each on 4 vCPUs (AMD EPYC, Intel Xeon).", "relaxation of the sheet on the film with PET-MAD and D3, 16 runs (163 atoms): 277 to 875 s each on 4 vCPUs (AMD EPYC, Intel Xeon).", "r²SCAN+rVV10 relaxation of the stack in our DFT code, 16 runs (163 atoms): 62 to 233 s each on 16 vCPUs (AMD EPYC, Intel Xeon).", "melt, quench and vibrations of the glass with PET-MAD, on its energy's gradient, 6 runs (100 atoms): 3,482 to 4,461 s each on 4 vCPUs (AMD EPYC).", "r²SCAN relaxation of the glass in our DFT code, 6 runs (100 atoms): 92 to 617 s each on 16 vCPUs (AMD EPYC, Intel Xeon).", "levels of the glass in our DFT code, once with HSE06 and twice with dielectric-dependent PBE0, 6 runs (100 atoms): 216 to 330 s each on 16 vCPUs (AMD EPYC, Intel Xeon)."]}